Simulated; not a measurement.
{"formula": "CoRuP", "space_group": "Pnma", "property": "Mössbauer parameters", "of": {"nucleus": "99Ru"}, "method": {"name": "r²SCAN", "program": "dft", "known_error": "In our tests its isomer shifts missed 11 measured ones by 0.06 mm/s on average, of a range of 1.9."}, "notes": ["The parameters are for atoms at rest. Velocities are for the γ ray of 89.4 keV. The coupling is eQVzz, for the excited level's tabulated quadrupole moment Q of +231 mb (Stone, IAEA, INDC(NDS)-0833, 2021).", "The hyperfine field rests on the calculated magnetic order, leaves out its orbital and dipolar parts, which can be as large, and isn't given as a value. In our tests on two oxides, with parallel spins, it was 0.9 and 2.9 times the measured one.", "The isomer shift is against Ru metal, from the density at the nucleus by a straight line that is fitted to the measured shifts of 11 sites. Four of those are complex ions, which we calculated in salts of our own choice. We haven't compared this nucleus's calculated couplings with measured ones.", "The gradients are those of the magnetic state, whose order, uneven filling of the orbitals or slight distortion can give a site a gradient or an asymmetry that the structure's symmetry forbids.", "The gradient at Ru depends on how its open d shell is filled, which spin–orbit coupling, left out here, can change. In our tests on four salts of Fe with nearly degenerate d orbitals, the splittings were mostly 1.6 to 3 times too large.", "The remaining notes are on the crystal's structure and ground state.", "r²SCAN can give a metal moments that are too large, or that the real one lacks, and can choose the wrong order."], "values": {"sites": {"Ru": {"isomer_shift_mm_per_s": -0.64, "quadrupole_coupling_mm_per_s": -0.34, "Vzz_1e21_V_per_m2": -4.41, "asymmetry": 0.79, "Vzz_axis": "at 17° to its shortest bond (to P)", "contact_hyperfine_field_T": null}}}, "structure": {"cell": {"a": 5.715, "b": 3.673, "c": 6.63}, "sites": [["Co", "4c", 0.1384, 0.25, 0.0662], ["Ru", "4c", 0.0268, 0.25, 0.6653], ["P", "4c", 0.26, 0.25, 0.3799]], "relaxed_in": "r²SCAN", "starting_structure": "a guess, made by putting other elements into another crystal's structure, and relaxing or resizing it with learned potentials"}, "ground_state": {"method": "r²SCAN", "program": "dft", "energy_above_hull_meV_per_atom": 0, "magnetic_order": "ferromagnetic"}, "notes_on_the_results": {"notes": ["At Ru the calculation gives a contact hyperfine field of −28.6 T, counted as positive along the crystal's net spin moment.", "By Löwdin's projections, Ru's d orbitals hold 7.47 electrons, and dxy + dx²−y² − (dxz + dyz)/2 − dz² is −0.04, with z along the axis of Vzz. These counts move charge from anions to cations, so they compare only between sites with like neighbours, and to about 0.03 electron. A positive imbalance makes Vzz more positive, but uneven p orbitals, which aren't counted, often outweigh it."]}, "run_times": {"this_property": ["r²SCAN single point with electric field gradients, 2 runs (12 atoms, spin-polarised): 42 s (660 k-points) and 78 s (1,344 k-points) on 16 vCPUs (AMD EPYC).", "r²SCAN single point (12 atoms, 660 k-points, spin-polarised): 66 s on 16 vCPUs (AMD EPYC).", "Together these used 50 vCPU-minutes."]}}